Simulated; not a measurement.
{"formula": "LaIr3", "space_group": "R-3m", "property": "Mössbauer parameters", "of": {"nucleus": "193Ir"}, "method": {"name": "r²SCAN", "program": "dft", "known_error": "These runs use's own PAW data, which differ from the ground state's."}, "notes": ["Spin–orbit coupling is left out, which can move the gradients at and beside Ir. In our tests it moved some heavy elements' by next to nothing, and Bi's in Bi₂Se₃ by over half."], "structure": {"cell": {"a": 5.388, "c": 26.555}, "sites": [["La", "3a", 0, 0, 0], ["La", "6c", 0, 0, 0.1395], ["Ir", "3b", 0, 0, 0.5], ["Ir", "6c", 0, 0, 0.3313], ["Ir", "18h", 0.164, 0.836, 0.4133]], "relaxed_in": "r²SCAN", "starting_structure": "a calculated one from the Materials Project"}, "values": {"sites": {"Ir1": {"isomer_shift_mm_per_s": 1.0, "quadrupole_splitting_mm_per_s": -3.11, "Vzz_1e21_V_per_m2": -20.2, "asymmetry": 0, "Vzz_axis": "along c"}, "Ir2": {"isomer_shift_mm_per_s": 0.74, "quadrupole_splitting_mm_per_s": -2.74, "Vzz_1e21_V_per_m2": -17.8, "asymmetry": 0, "Vzz_axis": "along c"}, "Ir3": {"isomer_shift_mm_per_s": 1.06, "quadrupole_splitting_mm_per_s": -3.02, "Vzz_1e21_V_per_m2": -19.0, "asymmetry": 0.42, "Vzz_axis": "at 33° to its shortest bond (to Ir)"}}, "mean_isomer_shift_mm_per_s": 0.99}, "ground_state": {"method": "r²SCAN", "program": "dft", "energy_above_hull_meV_per_atom": 4, "magnetic_order": "none"}, "notes_on_the_results": {"notes": ["The parameters are for atoms at rest. Velocities are for the γ ray of 73 keV. The splitting has the sign of eQVzz, for the ground level's tabulated quadrupole moment Q of +751 mb (Stone, IAEA, INDC(NDS)-0833, 2021). A site's number counts its element's sites in the structure's order.", "By Löwdin's projections in the DFT code, Ir1's d orbitals hold 7.96 electrons, and dxy + dx²−y² − (dxz + dyz)/2 − dz² is +0.28, with z along the axis of Vzz; Ir2's d orbitals hold 7.93 electrons, and dxy + dx²−y² − (dxz + dyz)/2 − dz² is +0.34, with z along the axis of Vzz; Ir3's d orbitals hold 7.92 electrons, and dxy + dx²−y² − (dxz + dyz)/2 − dz² is +0.24, with z along the axis of Vzz. These counts move charge from anions to cations, so they compare only between sites with like neighbours, and to about 0.03 electron. A positive imbalance makes Vzz more positive, but uneven p orbitals, which aren't counted, often outweigh it.", "The isomer shift is against Ir metal, from the density at the nucleus by a straight line that is fitted to the measured shifts of 7 sites. So few sites make the known error itself unsure, and five of them are complex ions, which we calculated in salts of our own choice."]}, "run_times": {"this_property": ["r²SCAN single point with electric field gradients (12 atoms, 864 k-points): 88 s on 4 vCPUs (Intel Xeon).", "r²SCAN single point with electric field gradients on a coarser k-mesh as a check (12 atoms, 500 k-points): 55 s on 4 vCPUs (Intel Xeon).", "r²SCAN single point (12 atoms, 500 k-points): 28 s on 4 vCPUs (AMD EPYC).", "Together these used 11 vCPU-minutes."]}}